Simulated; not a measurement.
{"formula": "Cs2ZrI4Br2", "space_group": "C2/m", "property": "refractive index and optical absorption", "method": {"name": "r²SCAN+rVV10 by independent particles, moved to HSE06's gap, without excitons, local fields, phonons or spin–orbit coupling", "program": "dft", "known_error": "In our tests on 54 crystals with direct gaps over 1.2 eV, it missed the refractive index measured below the gap by 3% on average, while Abbe numbers were about a quarter too high, and absorption near the edge was often only half the measured."}, "notes": ["If p, d or f levels of I form a band edge, spin–orbit coupling mixes them, which can brighten a weak or forbidden transition, though not one that parity forbids, and can shrink the spread between polarisations.", "The onsets share the error of HSE06's gap. In our tests on 150 semiconductors to which it gave 1 to 4 eV, HSE06 missed the measured gap by 0.3 eV on average, and was up to about 1 eV too narrow in ionic ones.", "Coordinates of k are in the reciprocal axes of the conventional cell.", "The remaining notes are on the crystal's structure and ground state.", "The gap of a halide in r²SCAN+rVV10 is typically 25 to 35% too narrow, by our tests.", "With spin–orbit coupling a gap in r²SCAN+rVV10 is usually too narrow, so it needn't be nearer the real one than the gap without."], "caution": "Some of these results are doubtful; see the notes after them.", "values": {"refractive_index_at_long_wavelengths": 2.07, "electronic_permittivity": 4.3, "refractive_index_at_589_nm": 2.22, "refractive_index_at_589_nm_by_polarisation": {"at 40° from a": 2.14, "at 35° from c": 2.24, "along b": 2.27}, "birefringence_at_long_wavelengths": 0.075, "birefringence_at_589_nm": 0.13, "abbe_number": 7.6, "onset_of_direct_absorption_at_1_per_μm_eV": 2.96, "onset_above_band_gap_eV": 0.09, "onset_of_direct_absorption_at_10_per_μm_eV": 3.04, "direct_absorption_at_589_nm_per_μm": 0, "efficiency_of_an_ideal_solar_cell_0.5_μm_thick_by_direct_absorption_percent": 5.0}, "structure": {"cell": {"a": 13.493, "b": 8.147, "c": 6.642, "beta": 94.91}, "sites": [["Cs", "4i", 0.339, 0, 0.724], ["Zr", "2a", 0, 0, 0], ["I", "8j", 0.0947, 0.2502, 0.7779], ["Br", "4i", 0.1524, 0, 0.2686]], "relaxed_in": "r²SCAN+rVV10", "starting_structure": "a calculated one from the Alexandria database"}, "ground_state": {"method": "r²SCAN+rVV10", "program": "dft", "energy_above_hull_meV_per_atom": 24, "magnetic_order": "none"}, "notes_on_the_results": {"notes": ["Every transition is moved up by 0.62 eV, which makes the least direct gap 2.89 eV, as in HSE06. That is also its band gap, to within 0.02 eV.", "The transition across r²SCAN+rVV10's least direct gap, at a point near k = (0.83, 0, 0.4), is forbidden or nearly so: its Kane energy 2|p|²/m is under 0.01 eV. The first transition at that point whose mean Kane energy is 1 eV or more lies 0.17 eV higher.", "Some polarisation reaches 1 per μm at 2.95 eV, and at 3.19 eV all of them do, a spread of 0.24 eV. The first polarisation lies along b and the last at 29° from a, 90° apart.", "Up to 10 eV, the mean ε₂, smoothed by 0.1 eV, has peaks of 5.4 at 3.6 eV, 3.0 at 5.3 eV and 5.5 at 7.6 eV.", "Sunlight (AM1.5G) offers 2.6 mA/cm² above the band gap of 2.87 eV, of which a film 500 nm thick on a mirror, with no reflection at its front, absorbs 2.1. With only the radiative loss of a perfect absorber with that gap, a film's efficiency would be 5.0%.", "Spin–orbit coupling, which is left out, narrows the least direct gap by 0.21 eV, and may move the onsets by as much. The Abbe number would be lower, with the edge so near to blue light."]}, "run_times": {"this_property": ["HSE06 single point with band energies (9 atoms, 36 k-points, bands at 5 k-points): 36 s on 16 vCPUs (Intel Xeon).", "r²SCAN+rVV10 single point with independent-particle optics (9 atoms, 50 k-points, 122 bands, k·p interpolation between the k-points): 87 s on 4 vCPUs (Intel Xeon).", "r²SCAN+rVV10 single point with independent-particle optics (9 atoms, 50 k-points, 1 k-point for the optics, 26 empty bands): 51 s on 4 vCPUs (Intel Xeon).", "Together these used 19 vCPU-minutes."]}}